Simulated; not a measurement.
{"formula": "CsHgPO4", "space_group": "Pnma", "property": "electric field gradients and quadrupole couplings", "method": {"name": "r²SCAN", "program": "dft", "known_error": "These runs use's own PAW data, which differ from the ground state's."}, "notes": ["The gradients are for atoms at rest. Vzz is the tensor's principal value of largest size. A coupling is the size of eQVzz/h, for the isotope's tabulated quadrupole moment Q (Stone, IAEA, INDC(NDS)-0833, 2021). A site's number counts its element's sites in the structure's order.", "Spin–orbit coupling is left out, which can move the gradients at and beside Hg. In our tests it moved some heavy elements' by next to nothing, and Bi's in Bi₂Se₃ by over half.", "We haven't compared a gradient at Hg with measurement, so the known error doesn't cover it.", "The remaining notes are on the crystal's structure and ground state.", "The gap in r²SCAN is typically 20 to 30% too narrow, by our tests."], "caution": "Some of these results are doubtful; see the notes after them.", "structure": {"cell": {"a": 9.187, "b": 6.056, "c": 9.042}, "sites": [["Cs", "4c", 0.0203, 0.25, 0.1733], ["Hg", "4c", 0.1689, 0.25, 0.602], ["P", "4c", 0.3157, 0.25, 0.902], ["O", "4c", 0.356, 0.25, 0.7319], ["O", "4c", 0.4635, 0.25, 0.9883], ["O", "8d", 0.2311, 0.0408, 0.9401]], "relaxed_in": "r²SCAN", "starting_structure": "a guess, made by putting other elements into another crystal's structure, and relaxing or resizing it with learned potentials"}, "values": {"sites": {"Cs": {"Vzz_1e21_V_per_m2": 2.52, "asymmetry": 0.01, "isotope": "133Cs", "quadrupole_coupling_size_MHz": 0.209, "highest_NQR_line_MHz": 0.045}, "Hg": {"Vzz_1e21_V_per_m2": -43.3, "asymmetry": 0.08, "Vzz_axis": "towards a neighbouring O", "isotope": "201Hg", "quadrupole_coupling_size_MHz": 405, "highest_NQR_line_MHz": 203}, "P": {"Vzz_1e21_V_per_m2": -3.07, "asymmetry": 0.82}, "O1": {"Vzz_1e21_V_per_m2": -10.6, "asymmetry": 0.89, "isotope": "17O", "quadrupole_coupling_size_MHz": 6.56, "highest_NQR_line_MHz": 1.77}, "O2": {"Vzz_1e21_V_per_m2": 11.7, "asymmetry": 0.81, "isotope": "17O", "quadrupole_coupling_size_MHz": 7.21, "highest_NQR_line_MHz": 1.97}, "O3": {"Vzz_1e21_V_per_m2": 7.97, "asymmetry": 0.35, "isotope": "17O", "quadrupole_coupling_size_MHz": 4.93, "highest_NQR_line_MHz": 1.45}}}, "ground_state": {"method": "r²SCAN", "program": "dft", "energy_above_hull_meV_per_atom": 0, "magnetic_order": "none"}, "notes_on_the_results": {"notes": ["Among the atoms of Hg, Vzz lies along 2 different directions.", "Where the asymmetry is near 1, Vzz's sign and axis say little."]}, "run_times": {"this_property": ["r²SCAN single point with electric field gradients (28 atoms, 72 k-points): 57 s on 4 vCPUs (Intel Xeon)."]}}